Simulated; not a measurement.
{"formula": "Ca2ZrVO6", "space_group": "P2_1/c", "property": "orbital make-up of the electronic states", "method": {"name": "r²SCAN+U (U = 1 eV on V), with Löwdin's projections of the states", "program": "our DFT code", "known_error": "In our tests on eleven compounds of Cr to Ni, VASP's U, which acts on other orbitals than our DFT code's, gave the d states 1 to 9 points more of the valence edge, in one made the lowest empty state another band's, and moved the d states' centre up by up to 0.4 eV and the anion's p down by up to 0.6 in the five where those were compared, while another choice of orbitals often changes a share by 10 to 60% of itself."}, "notes": ["Our DFT code projects the states on free atoms' orbitals, made orthogonal by Löwdin's method, and our own script averages over energy, so counts and shares are approximate.", "A shell's centre is the mean energy of the middle 80% of its filled states, over all its element's atoms, and its marks are the means around their 10% and 90% points. Its count includes its share of the bonds, so a formally empty shell has one too.", "What a shell has below the lowest energy that is counted, as in the 2s bands of N, O and F, is left out, so its count can be short.", "Energies are from the valence-band top, and states are counted down to −12 eV. A shell may have gaps between its marks, so its centre is a mean and needn't be a level. Weight in a distant band can pull a mark far out, and the centre too.", "The U lowers the filled states of the shell that it acts on and raises the empty ones, so these figures depend on its size.", "The shares of the highest filled and the lowest empty state are means over any states that are degenerate with them. Those within 0.3 eV can differ, since a flatter band nearby can outweigh that state.", "The rest of the states lies in shells that aren't named, such as most elements' outer s, or in no orbital, as between the atoms. Most metals' empty p shells aren't projected on, so their neighbours' counts and shares take in part of that weight.", "The empty d shell of Ca is projected on for the shares, and not for the counts.", "The d shell of Ca is wide enough to take in part of the neighbours' states, so its weight in the filled states can be too high.", "The remaining notes are on the crystal's structure and ground state.", "r²SCAN+U can choose the wrong magnetic order, or give one to a crystal that really has none.", "A U can give moments to a compound with one d electron that really has none, as it does the metal SrVO₃, and VO₂, whose ions really pair."], "caution": "The crystal's structure or ground state is in some doubt; see the notes after the results.", "structure": {"cell": {"a": 5.444, "b": 5.554, "c": 9.528, "beta": 124.72}, "sites": [["Ca", "4e", 0.2596, 0.0469, 0.7493], ["Zr", "2a", 0, 0, 0], ["V", "2d", 0.5, 0, 0.5], ["O", "4e", 0.1685, 0.0284, 0.2569], ["O", "4e", 0.2578, 0.6984, 0.0478], ["O", "4e", 0.3579, 0.2194, 0.0457]], "relaxed_in": "r²SCAN+U (U = 1 eV on V)", "starting_structure": "a calculated one from the Alexandria database"}, "values": {"filled_shells": {"Zr 4d": {"electrons_per_atom": 1.9, "centre_eV": -4.38, "lower_mark_eV": -5.5, "upper_mark_eV": -2.6}, "V 3d": {"electrons_per_atom": 2.9, "centre_eV": -3.66, "lower_mark_eV": -5.4, "upper_mark_eV": -0.1}, "O 2p": {"electrons_per_atom": 5.1, "centre_eV": -3.39, "lower_mark_eV": -5.2, "upper_mark_eV": -1.9}}, "shares_within_0.3_eV_of_the_valence_band_top_percent": {"V 3d": 66, "O 2p": 28, "Zr 4d": 3, "Ca 3d": 2, "the rest": 2}, "shares_within_0.3_eV_of_the_conduction_band_bottom_percent": {"V 3d": 77, "O 2p": 11, "Zr 4d": 9, "Ca 3d": 2, "the rest": 1}, "shares_of_the_highest_filled_state_percent": {"V 3d": 66, "O 2p": 30, "Ca 3d": 2, "the rest": 2}, "shares_of_the_lowest_empty_state_percent": {"V 3d": 77, "Zr 4d": 14, "O 2p": 7, "Ca 3d": 2, "the rest": 1}, "other_spins_edge_below_the_valence_band_top_eV": 1.64, "other_spins_edge_above_the_conduction_band_bottom_eV": 0.68, "top_and_bottom_have_opposite_spins": false}, "ground_state": {"method": "r²SCAN+U", "program": "our DFT code", "energy_above_hull_meV_per_atom": 26, "magnetic_order": "ferromagnetic"}, "notes_on_the_results": {"notes": ["The remaining notes are on the crystal's structure and ground state.", "The electrons with a U may settle in several states, and this is the lowest that a search found in this cell."]}, "run_times": {"this_property": ["Our DFT code, r²SCAN+U single point with density of states, 2 runs (20 atoms, 144 k-points, 700-point k-mesh for the density of states, spin-polarised): 85 to 88 s each on 16 vCPUs (AMD EPYC).", "Of these, the runs added for the analysis of the shells (methods run: r²SCAN+U) used 23 vCPU-minutes.", "Of these, the runs added for the analysis of the band edges (methods run: r²SCAN+U) used 23 vCPU-minutes.", "A calculation may also rest on runs that weren't added for it."]}}